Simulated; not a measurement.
{"material": "amorphous C₉₄H₆ at 3.098 g/cm³", "family": "covalent amorphous films", "design": {"base": "C", "second": "H", "second_percent": 6, "third": null, "third_percent": 0, "fourth": null, "fourth_percent": 0, "packing": 92}, "nominal_atomic_percent": {"C": 94.0, "H": 6.0}, "method": "One cell of this glass, which learned potentials quenched from the melt and DFT then relaxed. One cell's values scatter about the glass's. Springs hindered gas molecules from forming while it was hot, and where there is Si they also hinder any O from bonding to C or H. The density is an input. So fast a quench leaves far more dangling bonds than a real film has, and the composition may really crystallise or unmix. VASP then calculated the cells in r²SCAN+rVV10 at one k-point, without spin. A cell counts as relaxed if no force is over 0.15 eV/Å. A learned potential proposes how the ions follow a strain or a field, and directions in which it slides are pinned. That can leave one cell's modulus a fifth too high. The moduli are Voigt's averages, an upper bound. Neighbours are counted within 0.4 Å of the sum of their covalent radii but not across four-membered rings, and their means are over the atoms other than hydrogen. The mean bond length averages each kind of bond's median, and leaves out bonds to hydrogen. The formation energy is from the elements' crystals and molecules, whose runs had their own cutoff and k-meshes, with no correction. The electrons' responses are plain r²SCAN's. The spectrum is of independent electrons on a finer mesh, with the empty bands raised by HSE06's shift. The index is at 633 nm, from ε∞ in a finite field, with that spectrum's dispersion. A defect's absorption can pull a cell's index below √ε∞.", "check_against_measurements": {"summary": "Against measurements on deposited films, at their measured densities, this method's mean error, and its root-mean-square error in a change, were: Young's modulus 15% high and 31% (9 cases, and 4 with no value); index 31% high and 76% (10 cases, and 7 with no value); dielectric constant κ 4% low and 23% (13 cases, and 1 with no value). Over amorphous materials of all sorts, they were 1% high and 2% for 50 bond lengths, and 1% high and 13% for 53 coordination numbers. The index did no better than predicting no change. No formation energy or thermal conductivity was compared.", "properties": {"Young's modulus": {"bar": "missed, with an error in a change of 31%, against a bar of 22% and 143% for predicting no change", "least_change_taken_as_resolved": "37%"}, "dielectric constant κ": {"bar": "missed, with an error in a change of 23%, against a bar of 15% and 40% for predicting no change", "least_change_taken_as_resolved": "27%"}, "mean bond length": {"bar": "missed, with an error in a change of 2.7% among films, against a bar of 2% and 22% for predicting no change", "least_change_taken_as_resolved": "4%"}, "mean coordination number": {"bar": "missed, with an error in a change of 13% (15% among films), against a bar of 10% and 69% for predicting no change", "least_change_taken_as_resolved": "17%"}}, "failed": {"refractive index": "an error in a change of 76%, against a bar of 3.5% and 18% for predicting no change"}}, "atoms_in_the_cell": {"C": 97, "H": 6}, "density_g_per_cm3": 3.098, "youngs_modulus_gpa": 680.297, "mean_coordination": 3.67, "mean_bond_length_angstrom": 1.517, "formation_energy_ev_per_atom": 0.589, "pressure_gpa": 10.1, "bulk_modulus_gpa": 357.014, "shear_modulus_gpa": 287.673, "hse06_gap_between_levels_at_gamma_ev": 0.366, "failures": ["It gave no response to a field. Its gap in r²SCAN is under 0.25 eV, which is too narrow for a finite field."], "structure_from_the_learned_potential": {"cubic_cell_side_angstrom": 8.562, "positions_angstrom": {"C": [[6.328, 7.224, 0.212], [5.007, 4.344, 8.056], [3.365, 1.935, 6.099], [4.345, 5.172, 3.034], [3.255, 0.082, 4.48], [1.255, 3.368, 6.55], [3.852, 7.332, 4.472], [2.016, 8.04, 1.718], [5.062, 4.541, 0.947], [7.041, 2.834, 8.173], [5.14, 7.086, 0.899], [5.179, 7.657, 5.203], [5.82, 0.616, 7.346], [3.01, 5.972, 0.053], [7.699, 1.476, 3.981], [3.961, 4.421, 1.77], [7.557, 8.308, 2.102], [1.307, 1.499, 8.348], [7.272, 7.001, 6.173], [4.921, 1.732, 8.184], [4.984, 1.562, 1.2], [6.622, 0.02, 8.436], [0.392, 8.542, 6.585], [8.441, 3.067, 6.005], [7.305, 5.093, 0.862], [1.416, 7.583, 6.811], [3.023, 0.528, 5.733], [3.87, 7.249, 0.195], [0.243, 6.1, 2.494], [6.306, 3.924, 5.314], [5.918, 5.071, 3.067], [3.022, 3.431, 1.339], [5.465, 5.134, 5.733], [0.048, 2.607, 4.478], [2.55, 6.876, 2.511], [6.159, 4.943, 1.621], [7.242, 0.641, 0.916], [6.135, 6.467, 5.212], [4.617, 2.202, 5.362], [0.078, 7.686, 4.245], [8.001, 6.264, 7.266], [8.409, 5.017, 4.612], [3.11, 4.902, 6.482], [4.955, 7.677, 2.238], [6.575, 6.377, 3.705], [1.115, 1.761, 1.35], [0.481, 3.732, 0.333], [4.007, 4.885, 5.455], [8.069, 6.294, 3.779], [1.652, 4.918, 6.307], [6.239, 7.801, 3.019], [1.108, 7.363, 0.797], [2.638, 0.802, 8.176], [5.031, 8.094, 6.635], [2.25, 1.742, 3.216], [2.109, 2.573, 5.62], [5.603, 2.966, 7.668], [6.213, 2.262, 3.325], [1.672, 5.893, 2.788], [7.645, 4.319, 5.835], [5.734, 2.714, 6.114], [3.511, 4.821, 4.156], [3.502, 4.661, 7.845], [6.531, 3.737, 3.791], [7.367, 4.951, 7.152], [3.943, 7.568, 7.332], [8.374, 7.136, 1.407], [4.991, 1.55, 4.078], [1.259, 5.066, 4.933], [5.861, 0.118, 4.336], [1.262, 0.692, 2.453], [3.648, 1.035, 3.378], [3.519, 1.953, 7.718], [2.7, 8.261, 6.951], [4.153, 0.522, 1.912], [5.837, 5.229, 7.194], [1.546, 2.316, 4.424], [2.142, 5.09, 3.921], [2.892, 3.321, 8.379], [7.957, 8.135, 5.559], [0.005, 2.729, 1.371], [0.259, 1.072, 7.379], [1.648, 6.367, 8.492], [0.983, 6.167, 7.168], [1.465, 3.025, 8.001], [6.624, 1.471, 6.304], [6.045, 2.129, 1.846], [7.523, 6.455, 0.34], [7.266, 2.141, 0.958], [7.031, 0.687, 5.08], [8.482, 0.306, 3.169], [3.953, 6.785, 3.022], [3.142, 8.532, 0.873], [7.706, 4.146, 8.354], [8.067, 3.815, 3.736], [2.239, 2.544, 1.965], [7.792, 2.078, 7.0]], "H": [[3.255, 6.72, 5.117], [1.011, 4.557, 0.796], [5.733, 6.271, 7.523], [8.421, 3.504, 2.558], [8.231, 5.171, 1.826], [1.137, 7.548, 4.441]]}}, "structure_relaxed_by_dft": {"cubic_cell_side_angstrom": 8.562, "positions_angstrom": {"C": [[6.342, 7.191, 0.187], [5.012, 4.312, 8.021], [3.356, 1.915, 6.091], [4.29, 5.287, 2.975], [3.242, 0.098, 4.462], [1.269, 3.378, 6.532], [3.845, 7.354, 4.464], [2.0, 8.073, 1.757], [5.051, 4.606, 0.894], [7.046, 2.804, 8.154], [5.139, 7.143, 0.904], [5.172, 7.663, 5.205], [5.846, 0.603, 7.362], [3.084, 5.769, 0.3], [7.696, 1.489, 3.979], [3.772, 4.736, 1.576], [7.56, 8.297, 2.126], [1.318, 1.472, 8.316], [7.245, 6.994, 6.181], [4.925, 1.722, 8.183], [4.971, 1.592, 1.193], [6.638, 0.012, 8.445], [0.392, 8.503, 6.616], [8.448, 3.063, 5.992], [7.344, 5.011, 0.898], [1.422, 7.538, 6.81], [3.005, 0.519, 5.724], [3.858, 7.205, 0.215], [0.26, 6.15, 2.554], [6.31, 3.916, 5.295], [5.878, 5.078, 3.043], [3.005, 3.459, 1.289], [5.468, 5.116, 5.711], [0.051, 2.626, 4.476], [2.537, 6.943, 2.555], [6.124, 4.886, 1.608], [7.23, 0.624, 0.94], [6.118, 6.456, 5.202], [4.611, 2.207, 5.34], [0.07, 7.698, 4.271], [7.997, 6.235, 7.297], [8.386, 5.052, 4.656], [3.131, 4.966, 6.48], [4.97, 7.714, 2.227], [6.556, 6.375, 3.696], [1.132, 1.749, 1.323], [0.49, 3.691, 0.286], [4.007, 4.891, 5.43], [8.047, 6.306, 3.813], [1.65, 4.931, 6.346], [6.24, 7.808, 3.033], [1.116, 7.32, 0.863], [2.649, 0.75, 8.158], [5.076, 8.048, 6.684], [2.246, 1.771, 3.208], [2.127, 2.61, 5.601], [5.604, 2.948, 7.659], [6.231, 2.269, 3.324], [1.644, 5.943, 2.836], [7.646, 4.319, 5.838], [5.74, 2.707, 6.096], [3.496, 4.847, 4.121], [3.526, 4.623, 7.818], [6.525, 3.756, 3.783], [7.36, 4.924, 7.154], [3.958, 7.527, 7.338], [8.366, 7.099, 1.444], [5.009, 1.549, 4.065], [1.246, 5.126, 4.97], [5.869, 0.116, 4.341], [1.259, 0.708, 2.457], [3.656, 1.055, 3.366], [3.524, 1.921, 7.701], [2.727, 8.224, 6.934], [4.141, 0.55, 1.9], [5.832, 5.193, 7.169], [1.554, 2.354, 4.411], [2.118, 5.122, 3.944], [2.9, 3.285, 8.335], [7.96, 8.123, 5.574], [0.043, 2.695, 1.308], [0.266, 1.05, 7.38], [1.655, 6.259, 0.064], [1.012, 6.123, 7.238], [1.479, 2.998, 7.959], [6.628, 1.455, 6.296], [6.052, 2.144, 1.844], [7.516, 6.413, 0.346], [7.27, 2.141, 0.958], [7.037, 0.687, 5.083], [8.48, 0.317, 3.183], [3.947, 6.826, 3.025], [3.124, 8.52, 0.875], [7.703, 4.106, 8.334], [8.082, 3.865, 3.739], [2.248, 2.576, 1.948], [7.802, 2.063, 6.984]], "H": [[3.231, 6.728, 5.087], [1.012, 4.551, 0.734], [5.685, 6.207, 7.512], [8.518, 3.83, 2.732], [8.134, 4.972, 1.666], [1.126, 7.536, 4.476]]}}, "run_times": ["melt and quenches on learned NEPs in LAMMPS, and an anneal on PET-MAD-S 1.6, 6 runs (102 to 103 atoms): 3,325 to 3,573 s each on 4 vCPUs (Intel Xeon).", "r²SCAN+rVV10 relaxation in VASP, 6 runs (102 to 103 atoms): 177 to 1,112 s each on 16 vCPUs (AMD EPYC, Intel Xeon).", "r²SCAN response to a field in VASP, with no result, 3 runs: 42 to 62 s each on 16 vCPUs (AMD EPYC).", "r²SCAN+rVV10 elastic constants in VASP, 6 runs (102 to 103 atoms): 334 to 1,109 s each on 16 vCPUs (AMD EPYC, Intel Xeon).", "HSE06 levels in VASP, 4 runs (102 to 103 atoms): 65 to 170 s each on 16 vCPUs (AMD EPYC).", "r²SCAN optical spectrum in VASP, 4 runs (102 to 103 atoms): 304 to 350 s each on 16 vCPUs (AMD EPYC, Intel Xeon).", "r²SCAN response to a field in VASP (102 atoms): 939 s on 16 vCPUs (AMD EPYC).", "r²SCAN+rVV10 force constants in VASP (102 atoms): 614 s on 16 vCPUs (AMD EPYC)."]}